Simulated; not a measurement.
{"formula": "Rb2Re3S6", "space_group": "C2/c", "property": "Bader charges", "method": {"name": "r²SCAN, with Bader's analysis of the density", "program": "our DFT code", "known_error": "In our tests on over 100 crystals, our DFT code's and VASP's mean charges of an element differed by 0.01 e in the median, and by about 0.3 e at most, in perchlorates, where our DFT code's match a calculation with all the electrons."}, "notes": ["Sites are numbered by element in the order of the structure's list, and are given only where an element's atoms differ by 0.05 e or more.", "A Bader charge is not an oxidation state: in a salt it's usually smaller, and in an alloy it also counts how the atoms share the space.", "Our own script averages the atoms' charges, and gives any maximum of the density on a bond between two like atoms of a non-metal or metalloid to those atoms.", "The values leave out spin–orbit coupling.", "The remaining notes are on the crystal's structure and ground state.", "The gap in r²SCAN is typically 20 to 30% too narrow, by our tests."], "values": {"mean_charges_e": {"Rb": 0.83, "Re": 1.0, "S": -0.77}, "charges_of_unlike_sites_e": {"Re1": 0.97, "Re2": 1.0, "Re3": 1.02, "S1": -0.58, "S2": -0.85, "S3": -0.99, "S4": -0.75, "S5": -0.7, "S6": -0.77}, "mean_basin_volumes_Å3": {"Rb": 26.3, "Re": 13.5, "S": 26.7}}, "structure": {"cell": {"a": 17.035, "b": 9.877, "c": 12.045, "beta": 91.45}, "sites": [["Rb", "4e", 0, 0.1264, 0.25], ["Rb", "4e", 0, 0.7183, 0.25], ["Rb", "8f", 0.1132, 0.2441, 0.0181], ["Re", "8f", 0.1578, 0.3453, 0.4786], ["Re", "8f", 0.2099, 0.1108, 0.4122], ["Re", "8f", 0.2096, 0.1693, 0.6253], ["S", "8f", 0.0318, 0.4664, 0.4296], ["S", "8f", 0.0892, 0.1339, 0.5159], ["S", "8f", 0.1516, 0.0711, 0.7943], ["S", "8f", 0.1663, 0.2868, 0.2854], ["S", "8f", 0.1657, 0.3946, 0.6734], ["S", "8f", 0.2394, 0.4608, 0.9436]], "relaxed_in": "r²SCAN", "starting_structure": "a calculated one from the Materials Project"}, "ground_state": {"method": "r²SCAN", "program": "our DFT code", "energy_above_hull_meV_per_atom": 0, "magnetic_order": "none"}, "run_times": {"this_property": ["Our DFT code, r²SCAN single point with Bader charges (44 atoms, 36 k-points): 35 s on 16 vCPUs (AMD EPYC)."]}}